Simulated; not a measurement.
{"formula": "Sr3LaMg8", "space_group": "R3m", "property": "Bader charges", "method": {"name": "r²SCAN, with Bader's analysis of the density", "program": "our DFT code", "known_error": "In our tests on over 100 crystals, our DFT code's and VASP's mean charges of an element differed by 0.01 e in the median, and by about 0.3 e at most, in perchlorates, where our DFT code's match a calculation with all the electrons."}, "notes": ["Sites are numbered by element in the order of the structure's list, and are given only where an element's atoms differ by 0.05 e or more.", "A Bader charge is not an oxidation state: in a salt it's usually smaller, and in an alloy it also counts how the atoms share the space.", "Our own script averages the atoms' charges, and gives any maximum of the density on a bond between two like atoms of a non-metal or metalloid to those atoms.", "Electrons between the atoms, as in an electride, count as an atom's unless the density has a maximum there."], "values": {"mean_charges_e": {"Sr": 1.17, "La": 0.8, "Mg": -0.54}, "charges_of_unlike_sites_e": {"Mg1": -0.27, "Mg2": -0.74, "Mg3": -0.54, "Mg4": -0.56}, "mean_basin_volumes_Å3": {"Sr": 24.2, "La": 34.5, "Mg": 32.5}}, "structure": {"cell": {"a": 6.375, "c": 31.268}, "sites": [["Sr", "3a", 0, 0, 0], ["Sr", "3a", 0, 0, 0.126], ["Sr", "3a", 0, 0, 0.5017], ["La", "3a", 0, 0, 0.6258], ["Mg", "3a", 0, 0, 0.3129], ["Mg", "3a", 0, 0, 0.8131], ["Mg", "9b", 0.167, 0.833, 0.8981], ["Mg", "9b", 0.1681, 0.8319, 0.3955]], "relaxed_in": "r²SCAN", "starting_structure": "a calculated one from the Alexandria database"}, "ground_state": {"method": "r²SCAN", "program": "our DFT code", "energy_above_hull_meV_per_atom": 11, "magnetic_order": "none"}, "run_times": {"this_property": ["Our DFT code, r²SCAN single point with Bader charges (12 atoms, 256 k-points): 35 s on 4 vCPUs (AMD EPYC)."]}}